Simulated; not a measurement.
{"formula": "BiRhTiO6", "space_group": "P312", "property": "phonon spectrum", "method": {"name": "harmonic phonons by finite displacements in r²SCAN", "program": "The DFT code for the forces and phonopy 4.13 for the interpolation, with our own scripts for the force constants and sums", "known_error": "In our tests on crystals that r²SCAN makes metals without moments, the entropy at 298 K was typically 2% from the measured one and at worst 13% too low (13 crystals), the highest optical frequency at Γ, without any longitudinal shift, typically 4% and at worst 14% (14), and the zone's boundary wasn't tested."}, "notes": ["The force constants are from frozen waves at 4 distinct wavevectors, on a superlattice that is at least 9 Å across.", "The electrons are smeared by 0.15 eV, which weakens any anomaly that comes from the Fermi surface.", "On a superlattice under 10 Å across the displacements may be off by 5% or more, since it has few of the long waves on which they rest.", "The sums over the modes are given whether or not the crystal survives to each temperature, and leave out anharmonicity, thermal expansion and the electrons' part.", "The k-points can move a metal's low modes far: in our tests a denser mesh raised one by half in one metal, and made a large imaginary one real in another.", "An instability that the Fermi surface causes between the calculated wavevectors could be missed, as could a weak one to a uniform strain.", "The Debye temperature is that of a Debye spectrum with the same mean frequency, and can lie far from the usual one, which rests on the sound waves.", "The dispersion's lines are in the reciprocal axes of the conventional cell, and run from Γ up to the wave that doubles the primitive cell. A point with * is interpolated, which is least sure for the lowest branches, and can make a real mode imaginary. On a superlattice under 10 Å across, a low mode with * can be off by half or more, as one was in our test of HfVGe.", "The vibrations are calculated without spin–orbit coupling, which can shift them with such heavy atoms."], "caution": "Some of these results are doubtful; see the notes after them.", "values": {"has_imaginary_modes": false, "highest_frequency_cm-1": 661, "optical_frequencies_at_gamma_cm-1": [107, 166, 166, 180, 200, 200, 268, 271, 271, 319, 319, 361, 441, 443, 443, 481, 497, 497, 514, 515, 515, 571, 571, 645], "frequencies_at_zone_boundary_cm-1": {"L": [62, 81, 117, 121, 147, 184, 186, 210, 225, 254, 266, 287, 288, 306, 348, 441, 448, 453, 474, 486, 500, 512, 528, 549, 563, 566, 657], "M": [71, 91, 100, 112, 138, 161, 184, 219, 234, 235, 253, 263, 301, 321, 348, 441, 454, 464, 467, 481, 514, 514, 539, 539, 549, 574, 660], "A": [94, 94, 104, 131, 131, 145, 162, 162, 205, 261, 274, 274, 323, 332, 332, 443, 452, 452, 502, 508, 508, 520, 542, 542, 557, 557, 640]}, "dispersion_cm-1": {"(ζ, 0, 0)": {"ζ = 0": [0, 0, 0, 107, 166, 166, 180, 200, 200, 268, 271, 271, 319, 319, 361, 441, 443, 443, 481, 497, 497, 514, 515, 515, 571, 571, 645], "ζ = 1/4*": [49, 65, 95, 110, 147, 153, 178, 211, 212, 261, 262, 274, 309, 310, 361, 443, 447, 455, 471, 487, 496, 512, 525, 537, 567, 570, 654], "ζ = 1/2": [71, 91, 100, 112, 138, 161, 184, 219, 234, 235, 253, 263, 301, 321, 348, 441, 454, 464, 467, 481, 514, 514, 539, 539, 549, 574, 660]}, "(ζ, ζ, 0)": {"ζ = 0": [0, 0, 0, 107, 166, 166, 180, 200, 200, 268, 271, 271, 319, 319, 361, 441, 443, 443, 481, 497, 497, 514, 515, 515, 571, 571, 645], "ζ = 1/3*": [63, 87, 115, 133, 136, 147, 201, 204, 231, 248, 251, 258, 303, 317, 339, 427, 466, 469, 479, 485, 515, 520, 525, 547, 554, 563, 659], "ζ = 1/2": [71, 91, 100, 112, 138, 161, 184, 219, 234, 235, 253, 263, 301, 321, 348, 441, 454, 464, 467, 481, 514, 514, 539, 539, 549, 574, 660]}, "(0, 0, ζ)": {"ζ = 0": [0, 0, 0, 107, 166, 166, 180, 200, 200, 268, 271, 271, 319, 319, 361, 441, 443, 443, 481, 497, 497, 514, 515, 515, 571, 571, 645], "ζ = 1/4*": [57, 59, 73, 132, 145, 160, 175, 188, 196, 257, 265, 286, 312, 335, 344, 435, 441, 469, 485, 492, 510, 517, 522, 532, 565, 567, 643], "ζ = 1/2": [94, 94, 104, 131, 131, 145, 162, 162, 205, 261, 274, 274, 323, 332, 332, 443, 452, 452, 502, 508, 508, 520, 542, 542, 557, 557, 640]}}, "density_of_states": {"bin_width_cm-1": 40, "percent_of_modes": [0, 5, 7, 8, 7, 6, 10, 8, 4, 0, 2, 13, 11, 11, 5, 0, 4]}, "mean_frequency_cm-1": 342, "mean_frequency_by_element_cm-1": {"Bi": 117, "Rh": 246, "Ti": 239, "O": 412}, "debye_temperature_of_the_mean_frequency_K": 656, "widest_gap_cm-1": 65, "branch_groups": [{"branches": 15, "range_cm-1": [0, 362], "kinetic_energy_percent": {"O": 47, "Bi": 20, "Ti": 18, "Rh": 16}}, {"branches": 11, "range_cm-1": [427, 578], "kinetic_energy_percent": {"O": 91}}, {"branches": 1, "range_cm-1": [640, 661], "kinetic_energy_percent": {"O": 98}}], "zero_point_energy_meV_per_atom": 63.6, "vibrational_free_energy_meV_per_atom": {"50 K": 63, "100 K": 62, "200 K": 52, "298 K": 36, "600 K": -52, "1000 K": -225}, "vibrational_entropy_J_per_K_mol_atoms": {"50 K": 1.4, "100 K": 5.0, "200 K": 12.9, "298 K": 19.9, "600 K": 35.1, "1000 K": 47.3}, "isochoric_heat_capacity_J_per_K_mol_atoms": {"50 K": 3.0, "100 K": 7.8, "200 K": 15.4, "298 K": 19.4, "600 K": 23.3, "1000 K": 24.3}, "isochoric_specific_heat_at_298_K_J_per_g_K": 0.384, "mean_on_site_force_constant_N_per_m": {"Bi": 224, "Rh": 512, "Ti": 195, "O": 180}, "rms_displacement_along_one_axis_at_298_K_Å": {"Bi": 0.069, "Rh": 0.06, "Ti": 0.081, "O": 0.083}, "rms_displacement_along_one_axis_at_0_K_Å": {"Bi": 0.029, "Rh": 0.031, "Ti": 0.044, "O": 0.056}, "rms_displacement_by_axis_at_298_K_Å": {"Bi": {"c": 0.066, "perpendicular to c": 0.071}, "Rh": {"c": 0.066, "perpendicular to c": 0.057}, "Ti": {"c": 0.083, "perpendicular to c": 0.08}, "O": {"c": 0.091, "perpendicular to c": 0.079}}}, "structure": {"cell": {"a": 5.068, "c": 4.763}, "sites": [["Bi", "1a", 0, 0, 0], ["Rh", "1d", "1/3", "2/3", 0.5], ["Ti", "1f", "2/3", "1/3", 0.5], ["O", "6l", 0.3571, 0.0052, 0.73]], "relaxed_in": "r²SCAN", "starting_structure": "a calculated one from the Alexandria database"}, "ground_state": {"method": "r²SCAN", "program": "dft", "energy_above_hull_meV_per_atom": 82, "magnetic_order": "none"}, "notes_on_the_results": {"notes": ["The zone's boundary is listed only where a wave doubles the cell. The softest mode there has 74% of its kinetic energy on Bi and 12% on Ti, and moves the atoms mostly perpendicular to c. Bi moves furthest.", "It's calculated as a metal, without LO–TO splitting, so if the real crystal has a gap, the top of each band of modes may be too low."]}, "run_times": {"this_property": ["r²SCAN single point (9 atoms, 768 k-points): 39 s on 4 vCPUs (Intel Xeon).", "r²SCAN single point, 46 runs: from 13 s (9 atoms, 768 k-points) to 62 s (18 atoms, 384 k-points) on 16 vCPUs, summing to 31 min.", "phonopy, phonon spectrum and thermal properties from given force constants (9 atoms): 2 s on 4 vCPUs (AMD EPYC).", "phonopy, phonon density of states from given force constants (9 atoms): 2 s on 4 vCPUs (AMD EPYC).", "phonopy, phonon dispersion from given force constants (9 atoms): 1 s on 4 vCPUs (AMD EPYC).", "Together these used 8.4 vCPU-hours."]}}